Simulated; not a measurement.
{"formula": "ZrGeTe4", "space_group": "Cmc2_1", "property": "relaxed structure and ground state", "method": {"name": "BEEF-vdW", "program": "VASP 6.6.1", "in_general": "The crystal is relaxed with density functional theory in VASP, a plane-wave PAW code, using BEEF-vdW, a nonlocal van der Waals functional that was trained on molecules, solids and surfaces, with spin. DFT starts from a learned potential's guess (PET-MAD or PET-OMat) where that lies near the starting structure, and from the starting structure too where the guess goes far. A few collinear magnetic orders are tried wherever a moment survives, and the relaxation keeps the starting symmetry unless such an order lowers it. All this is at 0 K, for perfectly ordered crystals, without zero-point energy, spin–orbit coupling or a Hubbard U. VASP gives the energies, forces and stresses, and our own optimiser moves the atoms and the cell, with the stress corrected for the finite cutoff.", "caveats": ["Spin–orbit coupling, which is left out, may narrow or close this gap. In our tests on 257 tellurides, pooled over methods from PBE and r²SCAN to hybrids and G₀W₀, it took 0.2 eV off the gap in the median, and up to 0.6."]}, "structure": {"cell": {"a": 4.047, "b": 16.965, "c": 11.249}, "sites": [["Zr", "4a", 0, 0.1547, 0], ["Ge", "4a", 0, 0.2718, 0.191], ["Te", "4a", 0, 0.1229, 0.7275], ["Te", "4a", 0, 0.225, 0.4247], ["Te", "4a", 0, 0.3961, 0.6846], ["Te", "4a", 0, 0.4741, 0.4688]], "relaxed_in": "BEEF-vdW", "starting_structure": "a measured one from the Crystallography Open Database", "before_relaxation": {"space_group": "Cmc2_1", "cell": {"a": 3.979, "b": 15.93, "c": 10.996}, "sites": [["Zr", "4a", 0, 0.1516, 0], ["Ge", "4a", 0, 0.2722, 0.1904], ["Te", "4a", 0, 0.1187, 0.7267], ["Te", "4a", 0, 0.221, 0.4236], ["Te", "4a", 0, 0.4, 0.6875], ["Te", "4a", 0, 0.4846, 0.4709]]}}, "values": {"volume_Å3_per_atom": 32.18, "density_g_per_cm3": 5.8, "formation_energy_eV_per_atom": -0.506, "band_gap_eV": 0.39, "least_direct_gap_eV": 0.5, "magnetic_order": "none"}, "measured": ["Measured at 150 K: a = 3.979 Å, b = 15.930 Å and c = 10.996 Å (Lee et al., Acta Crystallographica E, 2007; COD 2215468). The relaxed volume is 10.8% larger. In the measured cell, the relaxed fractional coordinates put every atom within 0.17 Å of its measured place."], "notes_on_the_results": {"notes": ["Relaxed ZrGeTe₄: space group Cmc2_1, 12 atoms in the primitive cell, 32.18 Å³ per atom, 5.80 g/cm³", "Neighbours: Zr has 1 Ge at 2.93 Å and 7 Te (4 at 3.00, 2 at 3.02 and 1 at 3.11 Å). Ge has 3 Te (2 at 2.73 and 1 at 2.75 Å) and 1 Zr at 2.93 Å [GeTe₃, with angles of 93 and 96°]. Te1 has 2 Ge at 2.73 Å (96° apart) and 1 Zr at 3.11 Å. Te2 has 1 Ge at 2.75 Å and 2 Zr at 3.00 Å. Te3 has 1 Te at 2.76 Å and 2 Zr at 3.02 Å. Te4 has 1 Te at 2.76 Å and 2 Zr at 3.00 Å.", "The strongest bonds, judged by their lengths, form layers, and the shortest contact between those is Te–Te at 3.88 Å.", "DFT ends in this structure both from the starting structure and from a learned potential's guess.", "Formation energy: −0.506 eV per atom, from hcp Zr (space group P6_3/mmc), Ge (space group Fd-3m) and trigonal Te (space group P3_121).", "Magnetism: no moments survive from a start with parallel spins.", "Band gap (BEEF-vdW): 0.39 eV, indirect, from the zone-boundary point k = (0, 1, 0) to the zone-boundary point k = (0, 0, 0.5). The least direct gap is 0.50 eV, at the zone-boundary point k = (0, 1, 0). Spin–orbit coupling, which is left out, may narrow or close this gap. In our tests on 257 tellurides, pooled over methods from PBE and r²SCAN to hybrids and G₀W₀, it took 0.2 eV off the gap in the median, and up to 0.6. Here k is in the reciprocal axes of the conventional cell."]}, "run_times": {"this_calculation": ["VASP, BEEF-vdW single point, 4 runs (12 atoms): from 2.1 min to 7.0 min (both of those: 80 k-points) on 16 vCPUs (AMD EPYC), summing to 15 min.", "The learned potential PET-OMat, finite-difference Hessian to precondition DFT's relaxation, 4 runs (12 atoms): 10 to 13 s each on 4 vCPUs (AMD EPYC), summing to 45 s.", "VASP, BEEF-vdW relaxation, 4 runs (12 atoms): from 2.8 min (20 k-points, 3 steps) to 8.6 min (20 k-points, 7 steps) on 16 vCPUs (AMD EPYC), summing to 25 min.", "VASP, BEEF-vdW single point with band energies (12 atoms, 81 k-points, bands at 148 k-points): 8.9 min on 16 vCPUs (AMD EPYC).", "Together these used 13 vCPU-hours."]}}